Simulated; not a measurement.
{"material": "amorphous Zr₀.₉Sr₀.₁O₁.₉ on 4H-SiC", "family": "amorphous insulators on GaN and silicon carbide", "design": {"channel": "4H-SiC", "host": "Zr", "guest": "Sr", "share": 0.1, "nitrogen": 0}, "what": "one cell of amorphous Zr₀.₉Sr₀.₁O₁.₉", "formula": "Sr3Zr31O65", "method": "Quenched from the melt with the learned potential PET-MAD, which also gave the vibrations, and relaxed with its cell in r²SCAN (our DFT code). The gap with vibrations is from one snapshot, so its difference from the gap at rest is noisy. A gap is at Γ. It passes over one filled level for every 20 anions, and up to as many empty ones that are spread over fewer than ten atoms. The optical permittivity is from r²SCAN in VASP.", "check_against_measurements": {"summary": "Barriers for holes were compared with 18 photoemission values from three groups, mostly of simple oxides on GaN. A change of insulator within one group's values was 0.63 eV off, against 1.03 eV for predicting no change, but among the metal oxides alone it was hardly better than predicting no change. Barriers for electrons failed the same check (1.6 eV off, no better than no change), and oxynitrides, the interface's own dipole and the other properties are unchecked.", "properties": {"barrier for holes": {"bar": "missed, with an error in a change of 0.63 eV, where 0.5 was allowed and predicting no change gives 1.03", "least_change_taken_as_resolved": "0.65 eV"}}, "failed": {"barrier for electrons": "an error in a change of 1.63 eV, against a bar of 0.50 and 1.60 for predicting no change"}}, "known_limit": "Against 12 measured cases on GaN and SiC, ten of this method's conduction edges were within about 0.8 eV, as often high as low. MgO's was about 3 eV too low, and that of an oxide of Al and Ti 1.5 eV too high. So a change in the barrier for electrons between insulators was no better than predicting none.", "caveats": ["By our own rule, a cell is partly crystallised if its cations' strongest Bragg peak is over half a perfect crystal's. Glassy ones have 0.15 to 0.4 of it, and some lie between.", "The hybrid's gaps of these glasses can miss those of real films by about 2 eV either way. Silica's is 9.9 eV against a measured 8.9 (Afanas'ev and Stesmans, 2000), and MgO's barriers on GaN are 2.3 eV for holes and 0.1 for electrons, against a measured 1.2 and 2.8 (Supardan and colleagues, 2019)."], "quench_ps": 13.8, "partly_crystallised": false, "density_g_cm3": 5.038, "optical_permittivity_zz": 4.15, "gap_ev": {"r2scan": 4.381, "hse06": 5.45, "dielectric_dependent_pbe0": 6.129, "dielectric_dependent_pbe0_with_vibrations": 5.853}, "cations": {"Sr": {"anions_around": 6.333, "median_bond_angstrom": 2.605}, "Zr": {"anions_around": 6.161, "median_bond_angstrom": 2.1}}, "largest_force_left_ev_angstrom": 0.014, "structure_from_learned_potential": {"lattice_angstrom": [[11.098, 0.0, 0.0], [0.0, 11.098, 0.0], [0.0, 0.0, 11.098]], "sites_fractional": [["O", 0.9248, 0.8723, 0.0709], ["Zr", 0.6841, 0.9924, 0.4302], ["Zr", 0.934, 0.2843, 0.5552], ["Zr", 0.4922, 0.0481, 0.9937], ["O", 0.5943, 0.1261, 0.3504], ["O", 0.5916, 0.0258, 0.8293], ["O", 0.0063, 0.4416, 0.2517], ["Zr", 0.9091, 0.9913, 0.6563], ["Zr", 0.0282, 0.0542, 0.3864], ["Zr", 0.9299, 0.2725, 0.8741], ["O", 0.0067, 0.6802, 0.3706], ["O", 0.5659, 0.8733, 0.511], ["Zr", 0.593, 0.705, 0.4194], ["Zr", 0.3476, 0.2993, 0.0924], ["O", 0.0906, 0.1807, 0.8452], ["O", 0.3214, 0.2482, 0.2653], ["O", 0.9436, 0.3755, 0.0322], ["O", 0.6608, 0.8492, 0.9961], ["Zr", 0.1055, 0.7572, 0.496], ["O", 0.7346, 0.4665, 0.2986], ["Zr", 0.581, 0.5159, 0.1521], ["Sr", 0.8114, 0.6511, 0.9888], ["O", 0.8681, 0.1932, 0.7045], ["O", 0.0192, 0.6392, 0.0608], ["O", 0.757, 0.6548, 0.4638], ["O", 0.0034, 0.246, 0.3886], ["O", 0.2697, 0.9997, 0.7065], ["O", 0.281, 0.5905, 0.4389], ["O", 0.2126, 0.7497, 0.2295], ["Zr", 0.0956, 0.4791, 0.0768], ["O", 0.9355, 0.139, 0.0216], ["O", 0.2511, 0.4852, 0.1822], ["Zr", 0.4123, 0.9545, 0.5875], ["O", 0.7653, 0.2456, 0.4956], ["O", 0.3272, 0.4688, 0.6622], ["O", 0.3006, 0.2294, 0.5303], ["O", 0.6966, 0.448, 0.03], ["Zr", 0.6694, 0.3095, 0.3566], ["O", 0.5055, 0.2303, 0.997], ["O", 0.862, 0.9733, 0.8268], ["O", 0.6844, 0.6671, 0.1672], ["O", 0.3645, 0.0118, 0.4153], ["Zr", 0.6735, 0.2674, 0.0577], ["O", 0.0428, 0.103, 0.5749], ["O", 0.4323, 0.4513, 0.0316], ["O", 0.8687, 0.9928, 0.422], ["Zr", 0.3045, 0.9077, 0.2741], ["O", 0.3353, 0.2474, 0.7701], ["O", 0.109, 0.3353, 0.6292], ["Sr", 0.7215, 0.5423, 0.6605], ["O", 0.605, 0.3265, 0.7073], ["O", 0.1954, 0.9588, 0.1391], ["Zr", 0.5885, 0.8078, 0.8233], ["O", 0.2425, 0.7347, 0.9878], ["O", 0.6667, 0.0734, 0.0716], ["O", 0.2005, 0.4844, 0.9186], ["O", 0.5088, 0.5638, 0.322], ["O", 0.1528, 0.2838, 0.0846], ["O", 0.7853, 0.2417, 0.2144], ["Zr", 0.8171, 0.9915, 0.9962], ["O", 0.4383, 0.8186, 0.706], ["O", 0.048, 0.1071, 0.2134], ["O", 0.7346, 0.0122, 0.6138], ["O", 0.7488, 0.2252, 0.8912], ["O", 0.5118, 0.3328, 0.4614], ["Zr", 0.4369, 0.3207, 0.6419], ["Zr", 0.3375, 0.6219, 0.2727], ["Zr", 0.1337, 0.0958, 0.0294], ["Zr", 0.1384, 0.4867, 0.7371], ["O", 0.2745, 0.6705, 0.7798], ["Zr", 0.8811, 0.5546, 0.3699], ["Zr", 0.4217, 0.1848, 0.3957], ["O", 0.1292, 0.9307, 0.9236], ["Zr", 0.1028, 0.8062, 0.0779], ["O", 0.453, 0.6654, 0.1079], ["Zr", 0.2723, 0.8519, 0.8341], ["O", 0.5533, 0.3303, 0.2014], ["Zr", 0.6701, 0.1545, 0.7234], ["O", 0.1412, 0.9186, 0.3847], ["O", 0.5284, 0.625, 0.5701], ["Zr", 0.3624, 0.5987, 0.9471], ["O", 0.1193, 0.6128, 0.6154], ["O", 0.9666, 0.4348, 0.793], ["O", 0.5122, 0.6483, 0.8653], ["O", 0.4514, 0.962, 0.1575], ["O", 0.5068, 0.1179, 0.6035], ["O", 0.4173, 0.892, 0.9242], ["Zr", 0.3534, 0.6491, 0.6107], ["O", 0.7327, 0.7199, 0.7826], ["O", 0.905, 0.4598, 0.5184], ["O", 0.3131, 0.129, 0.0131], ["Zr", 0.5705, 0.8126, 0.1551], ["Zr", 0.1971, 0.1724, 0.6929], ["Sr", 0.1833, 0.3925, 0.4068], ["O", 0.9987, 0.8476, 0.6058], ["O", 0.4381, 0.7826, 0.3111], ["O", 0.6672, 0.8601, 0.3049], ["O", 0.2841, 0.806, 0.5385], ["Zr", 0.9608, 0.2676, 0.1912]]}, "structure_after_r2scan": {"lattice_angstrom": [[10.862, -0.132, -0.079], [-0.132, 11.199, -0.044], [-0.079, -0.044, 11.194]], "sites_fractional": [["O", 0.9226, 0.8687, 0.062], ["Zr", 0.6866, 0.0071, 0.435], ["Zr", 0.9338, 0.2763, 0.5488], ["Zr", 0.492, 0.0487, 0.9956], ["O", 0.5838, 0.127, 0.3429], ["O", 0.5937, 0.0253, 0.8319], ["O", 0.0044, 0.4375, 0.2528], ["Zr", 0.9111, 0.9875, 0.6543], ["Zr", 0.0318, 0.0492, 0.3867], ["Zr", 0.9332, 0.2734, 0.8708], ["O", 0.0071, 0.6756, 0.3674], ["O", 0.566, 0.8804, 0.5104], ["Zr", 0.5976, 0.713, 0.4229], ["Zr", 0.3559, 0.2983, 0.0999], ["O", 0.0938, 0.1795, 0.8457], ["O", 0.318, 0.248, 0.2718], ["O", 0.9397, 0.3704, 0.0324], ["O", 0.6595, 0.8521, 0.9987], ["Zr", 0.101, 0.7553, 0.4985], ["O", 0.7273, 0.4645, 0.2914], ["Zr", 0.5819, 0.5187, 0.1576], ["Sr", 0.8086, 0.6557, 0.9888], ["O", 0.8666, 0.1977, 0.7003], ["O", 0.0182, 0.6354, 0.0635], ["O", 0.7614, 0.6519, 0.4597], ["O", 0.0148, 0.241, 0.3872], ["O", 0.2702, 0.0017, 0.708], ["O", 0.2813, 0.5986, 0.4408], ["O", 0.2133, 0.7507, 0.225], ["Zr", 0.0927, 0.4762, 0.0779], ["O", 0.9367, 0.1393, 0.0192], ["O", 0.2506, 0.4864, 0.1867], ["Zr", 0.4113, 0.9531, 0.588], ["O", 0.769, 0.2098, 0.474], ["O", 0.3287, 0.4709, 0.6584], ["O", 0.2983, 0.2331, 0.5349], ["O", 0.6938, 0.4548, 0.0319], ["Zr", 0.6691, 0.304, 0.3524], ["O", 0.5084, 0.2322, 0.9941], ["O", 0.8635, 0.9827, 0.8242], ["O", 0.6898, 0.6716, 0.1719], ["O", 0.3567, 0.0106, 0.4186], ["Zr", 0.6787, 0.2749, 0.0535], ["O", 0.0456, 0.1006, 0.5757], ["O", 0.4301, 0.4526, 0.0335], ["O", 0.8732, 0.983, 0.4347], ["Zr", 0.3057, 0.9076, 0.2719], ["O", 0.3455, 0.2496, 0.7692], ["O", 0.1039, 0.3342, 0.6342], ["Sr", 0.7343, 0.5483, 0.6586], ["O", 0.6153, 0.3281, 0.7001], ["O", 0.1932, 0.9586, 0.1395], ["Zr", 0.589, 0.8109, 0.8247], ["O", 0.241, 0.7358, 0.9834], ["O", 0.6694, 0.0787, 0.0683], ["O", 0.1963, 0.4857, 0.9205], ["O", 0.51, 0.5704, 0.3257], ["O", 0.1508, 0.2808, 0.0895], ["O", 0.7861, 0.2453, 0.2109], ["Zr", 0.8153, 0.991, 0.9917], ["O", 0.438, 0.8186, 0.7064], ["O", 0.0387, 0.0957, 0.2137], ["O", 0.7319, 0.0112, 0.6187], ["O", 0.7493, 0.2304, 0.8888], ["O", 0.517, 0.332, 0.4609], ["Zr", 0.4413, 0.3267, 0.6412], ["Zr", 0.3366, 0.6253, 0.2746], ["Zr", 0.1322, 0.0918, 0.0295], ["Zr", 0.1358, 0.4909, 0.7369], ["O", 0.2676, 0.6652, 0.777], ["Zr", 0.8802, 0.5487, 0.3623], ["Zr", 0.4162, 0.1831, 0.4019], ["O", 0.1289, 0.9298, 0.9225], ["Zr", 0.1019, 0.8041, 0.0753], ["O", 0.4529, 0.6664, 0.1116], ["Zr", 0.2673, 0.8494, 0.8297], ["O", 0.5481, 0.3308, 0.1987], ["Zr", 0.6699, 0.1532, 0.7249], ["O", 0.1374, 0.9109, 0.3833], ["O", 0.5344, 0.633, 0.5729], ["Zr", 0.3606, 0.5996, 0.9511], ["O", 0.1067, 0.6061, 0.6096], ["O", 0.9626, 0.4394, 0.7955], ["O", 0.5094, 0.6529, 0.8672], ["O", 0.452, 0.9585, 0.1546], ["O", 0.5082, 0.119, 0.601], ["O", 0.4135, 0.8963, 0.92], ["Zr", 0.3565, 0.6505, 0.6126], ["O", 0.735, 0.7258, 0.7841], ["O", 0.888, 0.443, 0.5058], ["O", 0.3143, 0.1302, 0.021], ["Zr", 0.5761, 0.8156, 0.1614], ["Zr", 0.2001, 0.172, 0.6958], ["Sr", 0.1875, 0.3961, 0.4115], ["O", 0.9995, 0.8419, 0.6148], ["O", 0.4414, 0.7867, 0.3124], ["O", 0.672, 0.8707, 0.3091], ["O", 0.2796, 0.8061, 0.5467], ["Zr", 0.9676, 0.2608, 0.1911]]}, "run_times": ["r²SCAN and HSE06 on the channel's crystal in our DFT code (8 atoms): 8 s on 16 vCPUs (Intel Xeon).", "melt, quench and vibrations of the glass with PET-MAD, 6 runs (99 atoms): 1,407 to 3,397 s each on 4 vCPUs (AMD EPYC).", "r²SCAN relaxation of the glass in our DFT code, 6 runs (99 atoms): 95 to 653 s each on 16 vCPUs (AMD EPYC, Intel Xeon).", "levels of the glass in our DFT code, once with HSE06 and twice with dielectric-dependent PBE0, 6 runs (99 atoms): 239 to 383 s each on 16 vCPUs (AMD EPYC, Intel Xeon).", "melt and quench of the insulator on the channel with PET-MAD, 10 runs (273 atoms): 1,132 to 1,866 s each on 16 vCPUs (AMD EPYC).", "r²SCAN relaxation of the stack in our DFT code, 10 runs (369 atoms): 222 to 398 s each on 16 vCPUs (AMD EPYC, Intel Xeon)."]}